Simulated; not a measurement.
{"formula": "Cu3ZnCr4O12", "space_group": "Im-3", "property": "Bader charges", "method": {"name": "r²SCAN+U (U = 3 eV on Cu and 1 eV on Cr), with Bader's analysis of the density", "program": "our DFT code", "known_error": "In our tests on over 100 crystals, our DFT code's and VASP's mean charges of an element differed by 0.01 e in the median, and by about 0.3 e at most, in perchlorates, where our DFT code's match a calculation with all the electrons."}, "notes": ["A Bader charge is not an oxidation state: in a salt it's usually smaller, and in an alloy it also counts how the atoms share the space.", "Our own script averages the atoms' charges, and gives any maximum of the density on a bond between two like atoms of a non-metal or metalloid to those atoms.", "Electrons between the atoms, as in an electride, count as an atom's unless the density has a maximum there.", "The remaining notes are on the crystal's structure and ground state.", "r²SCAN+U can choose the wrong magnetic order, or give one to a crystal that really has none."], "caution": "The crystal's structure or ground state is in some doubt; see the notes after the results.", "structure": {"cell": {"a": 7.202}, "sites": [["Cu", "6b", 0, 0.5, 0.5], ["Zn", "2a", 0, 0, 0], ["Cr", "8c", 0.25, 0.25, 0.25], ["O", "24g", 0, 0.1732, 0.3068]], "relaxed_in": "r²SCAN+U (U = 3 eV on Cu and 1 eV on Cr)", "starting_structure": "a calculated one from the Alexandria database"}, "values": {"mean_charges_e": {"Cu": 1.25, "Zn": 1.39, "Cr": 1.99, "O": -1.09}, "mean_basin_volumes_Å3": {"Cu": 8.7, "Zn": 9.9, "Cr": 6.9, "O": 10.2}}, "ground_state": {"method": "r²SCAN+U", "program": "our DFT code", "energy_above_hull_meV_per_atom": 128, "magnetic_order": "antiferromagnetic"}, "notes_on_the_results": {"notes": ["The remaining notes are on the crystal's structure and ground state.", "The ground state's Fermi level lies about 0.2 eV below a gap of about 0.5 eV, with 2 holes between them for every 40 atoms.", "The crystal comes out as a metal with its U, which suits insulators: a U favours moments, and an order of charges or orbitals that would open a gap can be missed."]}, "run_times": {"this_property": ["Our DFT code, r²SCAN+U single point with Bader charges (40 atoms, 250 k-points, spin-polarised): 98 s on 16 vCPUs (Intel Xeon)."]}}